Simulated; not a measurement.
{"formula": "LuVO4", "space_group": "I4_1/amd", "property": "the optical frequencies, with the atoms that move in each", "method": {"name": "lattice dynamics at Γ, starting from the crystal as relaxed in PBEsol", "program": "our DFT code", "run_in": "PBEsol", "as_run": ["Our DFT code calculated the vibrations at Γ by perturbation theory in PBEsol, for the relaxed crystal."], "in_general": "The harmonic frequencies at the zone centre of the primitive cell are calculated in the ground state's own method and magnetic order, for a metal or an insulator. They leave out the longitudinal shift, anharmonicity and the rest of the zone, so they can't show that a crystal is stable. Against 15 or more crystals' measurements, r²SCAN's and HSE06's highest frequency was typically 2 or 3% off, more if soft. Our DFT code gives the force constants, or VASP the forces on displaced atoms, from which our own scripts take them. The scripts impose the crystal's symmetry and the acoustic sum rule, and find the modes."}, "notes": ["Our DFT code calculated the vibrations at Γ by perturbation theory in PBEsol, for the relaxed crystal."], "structure": {"origin_choice": 2, "cell": {"a": 7.006, "c": 6.176}, "sites": [["Lu", "4a", 0, 0.75, 0.125], ["V", "4b", 0, 0.25, 0.375], ["O", "16h", 0, 0.0626, 0.1987]], "relaxed_in": "PBEsol", "starting_structure": "a measured one from the Crystallography Open Database"}, "values": {"lowest_optical_vibration_at_Γ_in_cm⁻¹": 93, "highest_vibration_at_Γ_without_the_longitudinal_shift_in_cm⁻¹": 906}, "notes_on_the_results": {"notes": ["Optical vibrations at Γ in cm⁻¹, each with the element that has the largest share of its kinetic energy: 93 (100% O), 105 (×2, 84% Lu), 114 (97% Lu), 156 (×2, 85% O), 177 (×2, 37% O), 178 (100% O), 189 (50% O), 235 (×2, 92% O), 246 (×2, 50% O), 260 (100% O), 264 (51% O), 305 (×2, 80% O), 344 (100% O), 370 (100% O), 382 (×2, 87% O), 438 (64% O), 442 (100% O), 478 (78% O), 793 (×2, 69% O), 822 (64% O), 834 (70% O), 849 (×2, 72% O), 888 (100% O), 906 (100% O). In a polar crystal these are the transverse frequencies.", "Each element's frequency in cm⁻¹, if one of its atoms moved in every primitive cell, all in step, with the other atoms held, as a root mean square over sites and directions: Lu 131, V 509 and O 499. The root mean square of all the frequencies at Γ, with the three acoustic ones as zero, is 460 cm⁻¹."]}, "run_times": {"this_calculation": ["Our DFT code, PBEsol DFPT Γ-point phonons with their ground state (12 atoms, 5×5×5 k-mesh): 11 s on 16 vCPUs (AMD EPYC)."]}}